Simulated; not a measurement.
{"formula": "BaIn2Se4", "space_group": "Fddd", "property": "point defect", "of": {"defect": "Se vacancy", "site": ["Se", "32h", 0.0014, 0.2504, 0.6633]}, "method": {"name": "r²SCAN+rVV10 supercell at one k-point, searched from several starting structures in PBEsol, corrected for its size, and set against HSE06's band edges", "program": "VASP 6.6.1, with our DFT code for the band edges and the permittivity, and pydefect 0.10.1 for the correction", "known_error": "Seven anion vacancies' levels were 0.6 eV from measured ones on average; formation energies were 0.5 eV off for Schottky and Frenkel pairs, nearly all in halides, and a like calculation of neutral oxygen vacancies was 0.8 eV off."}, "notes": ["Charges from +2 to −2 were calculated, in a supercell of 56 atoms whose images lie 13.2 Å apart. There, at one mean-value k-point, away from Γ, VASP relaxed 16 defect structures with PBEsol, and then, with r²SCAN+rVV10, the best at each charge that the defect held. A relaxation stops, often at its first step in the second functional, once it is predicted to gain under 4 meV more in the first or 8 meV in the second, and that gain is counted. One that runs out of steps may have up to 50 meV left. The size correction (after Kumagai and Oba) uses a static permittivity of 8.0 to 10.6 by axis. Of three sites it is on the one that is lowest at a charge of +2, by 0.26 and 0.49 eV in PBEsol. Its other charges were started only there, and on another site its levels may differ. Of the four sites that Se has, only three were calculated.", "The remaining notes are on the crystal's structure and ground state.", "The gap in r²SCAN+rVV10 is typically 20 to 30% too narrow, by our tests."], "caution": "Some of these results are doubtful; see the notes after them.", "values": {"host_band_gap_eV": 2.67, "stable_charges": [2, 0, -1, -2], "further_charges_may_be_stable": true, "transition_levels": [{"charges": "+2/0", "above_valence_band_eV": 1.14, "below_conduction_band_eV": 1.53}, {"charges": "0/-1", "above_valence_band_eV": 2.31, "below_conduction_band_eV": 0.36}, {"charges": "-1/-2", "above_valence_band_eV": 2.59, "below_conduction_band_eV": 0.08}], "formation_energy_with_fermi_level_at_valence_band_top_eV": {"+2": -0.88, "+1": 0.56, "0": 1.4, "-1": 3.71, "-2": 6.3}, "formation_energy_with_fermi_level_in_mid_gap_eV": 1.4, "growth_for_these_energies": {"favours_the_defect": "most", "chemical_potentials_from_elements_at_0_K_eV": {"Se": -1.25}, "in_equilibrium_with": ["solid Ba₂In₂Se₅ from the Materials Project", "solid InSe from the Materials Project"]}, "opposite_growth": {"chemical_potentials_from_elements_at_0_K_eV": {"Se": 0.0}, "in_equilibrium_with": ["elemental Se"], "adds_to_formation_energy_eV": 1.25}, "unpaired_electrons": {"+2": 0, "0": 0, "-1": 1, "-2": 0}, "capture_of_a_carrier": {"charge_before": 1, "captures": "hole", "zero_phonon_line_eV": 1.43, "relaxation_energy_eV": 1.31, "mean_phonon_energy_meV": 10, "huang_rhys_factor": 136.8, "classical_barrier_to_nonradiative_capture_eV": 0.0, "emission_peak_if_radiative_eV": null, "emission_width_at_300_K_eV": null}}, "structure": {"origin_choice": 2, "cell": {"a": 13.639, "b": 22.529, "c": 22.768}, "sites": [["Ba", "8a", 0.125, 0.125, 0.125], ["Ba", "8b", 0.125, 0.125, 0.625], ["Ba", "16g", 0.125, 0.125, 0.3726], ["In", "32h", 0.0868, 0.3043, 0.2498], ["In", "32h", 0.1245, 0.2613, 0.7507], ["Se", "32h", 0.001, 0.25, 0.3372], ["Se", "32h", 0.0014, 0.2504, 0.6633], ["Se", "32h", 0.0043, 0.0927, 0.2488], ["Se", "32h", 0.0166, 0.0853, 0.7512]], "relaxed_in": "r²SCAN+rVV10", "starting_structure": "a calculated one from the Materials Project"}, "ground_state": {"method": "r²SCAN+rVV10", "program": "our DFT code", "energy_above_hull_meV_per_atom": 0, "magnetic_order": "none"}, "notes_on_the_results": {"notes": ["Aligned by the mean electrostatic potential, HSE06's valence-band top lies 0.27 eV below r²SCAN+rVV10's, and its conduction-band bottom 0.19 eV above r²SCAN+rVV10's, whose gap is 2.21 eV with the supercell's settings. Unless it is said below, a deep level stays put while those edges move, so its depth changes by that edge's shift.", "The level (+2/0) takes more than one electron at once (negative U), and there the charge +1 lies 0.29 eV higher.", "At a charge of +2, one In atom nearby moves 1.1 Å away from the site, and then has 4 Se at 2.48 to 2.91 Å, while one other In atom moves 1.1 Å away from the site. At a charge of 0, its 2 nearest In (at first 2.62 Å away) move about 0.25 Å inwards. At a charge of −1, with one unpaired electron and 51% of the atoms' spin on two In, its 2 nearest In (at first 2.62 Å away) move about 0.45 Å inwards. At a charge of −2, its 2 nearest In (at first 2.62 Å away) move about 0.6 Å inwards.", "At a charge of +1 the defect can capture a hole from the valence-band top, which frees 1.43 eV. The atoms then move, by 15.5 amu^½ Å in mass-weighted distance, and give 1.31 eV to phonons, so the emission peaks at 0.12 eV. Of that relaxation, 0.08 eV is the correction for the cell's size, mostly for the ions' polarisation beyond it. The motion and its forces are only those within the cell. By the forces that set off that motion, the phonons' mean energy is 10 meV, and so the Huang–Rhys factor is 137. That makes the band 0.26 eV wide at half its height in the cold, and 0.62 eV at 300 K. The two states' parabolas cross 0.00 eV up, which is the classical barrier to capture without light. Any error in HSE06's gap passes into these energies. This capture is at the level (+2/+1), 1.43 eV above the valence-band top and 1.24 eV below the conduction-band bottom. That isn't among the levels above, since the state at a charge of +1 misses being stable by 0.29 eV where it comes nearest. In that state, with one unpaired electron and 69% of the atoms' spin on one Se and two In, its 2 nearest In (at first 2.62 Å away) move about 0.15 Å outwards. Stiff modes rule the phonons' mean energy, so the Huang–Rhys factor is a lower bound. By these energies so much of what the capture frees goes to phonons that it would hardly give light, so its peak and width are only for information. In our tests in GaN, this method's emission peaks were 0.15 to 0.9 eV too low.", "That near the conduction-band bottom, and at so high a charge, (−1/−2) may not lie in the gap at all, given the error of the correction for the cell's size.", "A separate search, for the crystal's doping limits, found this defect lower, with a formation energy at the valence-band top of 3.41 eV at a charge of −1 and 5.95 eV at −2, though perhaps on another site. So a stable charge or a level may be missing or wrong here.", "With the Fermi level less than 0.44 eV above the valence-band top its energy is below zero, so it would form until it had pushed the Fermi level back.", "The level (−1/−2) lies inside r²SCAN's own conduction band, and would leave the gap if it moved with that edge to HSE06's. Only the nearest neighbours are listed, so longer bonds may be left out. HSE06 often makes so wide a gap too narrow, by a few tenths of an eV or, in the widest, by over 2 eV, so levels may lie further from one edge or both than is given, and one just inside the true gap may be missed. The edges' error also passes into the formation energies of charged states, and of those with a shallow or localised carrier."]}, "run_times": {"this_property": ["Our DFT code, r²SCAN single point, 2 runs (56 atoms): 13 s (9 k-points) and 30 s (3×3×3 k-mesh) on 16 vCPUs (AMD EPYC).", "Our DFT code, r²SCAN single point with band energies, 3 runs (56 atoms): from 22 s (9 k-points, bands at 4 k-points) to 35 s (3×3×3 k-mesh, bands at 4 k-points) on 16 vCPUs (AMD EPYC), summing to 90 s.", "Our DFT code, HSE06 single point (56 atoms, 3 k-points): 6.6 min on 32 vCPUs (AMD EPYC).", "Our DFT code, r²SCAN DFPT Γ-point phonons, permittivity and Born charges with their ground state (56 atoms, 2×2×2 k-mesh, further k-points of its own for the field's response): 9.4 min on 16 vCPUs (AMD EPYC).", "pydefect, finite-size charge corrections, 18 runs: 1 to 2 s each on 4 vCPUs (Intel Xeon), summing to 34 s.", "Its runs, timed or not, include those on the perfect crystal, and any on an element, but not those behind its hull of competing phases."]}}